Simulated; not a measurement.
{"formula": "Sc6Rh5Ge", "space_group": "Immm", "property": "plasma frequency and Fermi velocity", "method": {"name": "r²SCAN", "program": "The DFT code and BoltzTraP2 26.3.1", "known_error": "In our tests on 28 metals, its plasma frequencies missed the measured ones by 13% in the median and were mostly too high, most of all in the magnets Fe and FeSn, at 1.7 and 2.6 times the measured."}, "notes": ["BoltzTraP2 interpolated the bands from 438 irreducible k-points. The sums over the Fermi surface are at 300 K, without spin–orbit coupling. The plasma frequency is Drude's, unscreened. All electrons are taken to have one mean free path λ, which isn't calculated. Correlations that make electrons heavier are left out."], "values": {"plasma_frequency_eV": 3.64, "rms_fermi_velocity_1e5_m_per_s": 4.86, "resistivity_times_mean_free_path_1e-16_ohm_m2": 19.4, "lowest_plasma_frequency_eV": 3.43, "highest_plasma_frequency_eV": 3.8, "resistivity_times_mean_free_path_along_best_axis_1e-16_ohm_m2": 18.6, "resistivity_times_mean_free_path_along_worst_axis_1e-16_ohm_m2": 20.7}, "structure": {"cell": {"a": 4.56, "b": 6.472, "c": 13.777}, "sites": [["Sc", "4g", 0, 0.2435, 0], ["Sc", "8l", 0, 0.2527, 0.3312], ["Rh", "2b", 0, 0.5, 0.5], ["Rh", "4i", 0, 0, 0.1668], ["Rh", "4j", 0.5, 0, 0.3322], ["Ge", "2c", 0.5, 0.5, 0]], "relaxed_in": "r²SCAN", "starting_structure": "a calculated one from the Alexandria database"}, "ground_state": {"method": "r²SCAN", "program": "dft", "energy_above_hull_meV_per_atom": 71, "magnetic_order": "none"}, "notes_on_the_results": {"notes": ["The plasma frequency is 3.80 eV along c, 3.67 along a and 3.43 along b, with a root mean square of 3.64. On their own k-mesh, these sums have 0.36 states per eV and atom at the Fermi level.", "The resistivity times λ is 18.6 × 10⁻¹⁶ Ω m² along c, 19.2 along a and 20.7 along b, with a harmonic mean of 19.4."]}, "run_times": {"this_property": ["r²SCAN single point with band energies, 5 runs (12 atoms, 240 k-points): from 10 s (bands at 66 k-points) to 26 s (bands at 438 k-points) on 16 vCPUs (AMD EPYC), summing to 97 s.", "BoltzTraP2, band interpolation and Boltzmann transport, 3 runs (12 atoms, 8 bands): from 4 s (66 irreducible k-points) to 8 s (438 irreducible k-points) on 4 vCPUs (AMD EPYC), summing to 19 s.", "Together these used 27 vCPU-minutes."]}}